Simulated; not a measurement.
{"formula": "Ba2Fe2O5", "space_group": "Imma", "property": "magnetic ordering temperature, exchange couplings and magnons", "method": {"name": "r²SCAN linear response, with a classical Monte Carlo", "program": "The DFT code and UppASD 6.0.2", "known_error": "On insulators it came within a fifth of the measured ordering temperature for 10 of 16 in our first test, but within a quarter for only 3 of 11 in a second, where it gave 0.5 to 5 times the measured one."}, "notes": ["The spins are turned slightly, with all the electrons free to relax, and the energy is mapped on E = −Σ J e·e over pairs of unit vectors, so a positive J favours parallel spins.", "The magnons are from linear spin-wave theory without anisotropy.", "The response is on a k-mesh of 36 points, with 372 empty bands and a smearing of 0.05 eV.", "The response leaves out the U with which the crystal was relaxed.", "The Curie–Weiss temperature is much rougher than an ordering temperature, and can have the wrong sign where couplings compete.", "A coupling's neighbours are the number of such pairs that an atom of its first site has, on average.", "With the same couplings, quantum spins S would have mean-field and Curie–Weiss temperatures (S + 1)/S times as large as these classical ones.", "For Cr, Mn, Fe and Ni, r²SCAN's couplings are about 1.1 to 1.7 times too strong (judging by Alaei et al., arXiv:2504.15764). Classical spins order too low, which partly hides that in the temperature.", "An element's sites are numbered as they come in the structure.", "The remaining notes are on the crystal's structure and ground state.", "In our tests on oxides, the gap in r²SCAN with a U missed measured ones by 0.5 eV on average, and was about as often too wide as too narrow.", "r²SCAN+U can choose the wrong magnetic order, or give one to a crystal that really has none."], "caution": "The crystal's structure or ground state is in some doubt; see the notes after the results.", "structure": {"cell": {"a": 5.795, "b": 15.535, "c": 5.885}, "sites": [["Ba", "8h", 0, 0.1163, 0.5003], ["Fe", "4a", 0, 0, 0], ["Fe", "4e", 0, 0.25, 0.0528], ["O", "4c", 0.25, 0.25, 0.25], ["O", "8g", 0.25, 0.0078, 0.25], ["O", "8h", 0, 0.1375, 0.9451]], "relaxed_in": "r²SCAN+U (U = 2.5 eV on Fe)", "starting_structure": "a calculated one from the Materials Project"}, "values": {"neel_temperature_K": 663, "mean_field_temperature_K": 1180, "curie_weiss_temperature_K": -1120, "model_keeps_the_order": true, "magnon_bandwidth_meV": 153, "fastest_magnon_speed_km_per_s": 45, "slowest_magnon_speed_km_per_s": 31, "mean_spins_with_what_they_induce_μB": {"Fe1": 4.69, "Fe2": 4.55}, "chief_couplings": [{"pair": "Fe2–Fe2", "distance_Å": 3.71, "neighbours": 2, "spins": "opposed", "J_meV": -130.7}, {"pair": "Fe1–Fe2", "distance_Å": 3.9, "neighbours": 2, "spins": "opposed", "J_meV": -42.7}, {"pair": "Fe1–Fe2", "distance_Å": 5.51, "neighbours": 4, "spins": "parallel", "J_meV": -1.2}, {"pair": "Fe1–Fe1", "distance_Å": 4.13, "neighbours": 4, "spins": "opposed", "J_meV": -35.7}]}, "ground_state": {"method": "r²SCAN+U", "program": "dft", "energy_above_hull_meV_per_atom": 22, "magnetic_order": "antiferromagnetic"}, "notes_on_the_results": {"notes": ["In this calculation it is an insulator. The moment on O3 (0.11 μB) counts as induced, and not as a spin.", "All of one atom's couplings add up to: Fe1 +229, Fe2 +343 meV. In such a sum each counts as positive where it favours this order. The model fades them out between 7 and 14 Å, and each sum is of the faded ones, though the chief couplings are given whole. In the model, parallel spins lie 288 meV per spin above this order, with the structure held.", "In the model this order is stable against every small turn, so no spiral, canting or other order lies lower.", "The remaining notes are on the crystal's structure and ground state.", "The crystal's relaxation began in space group Ima2 with 18 atoms in the primitive cell, and ended within 0.03 Å of the higher symmetry of space group Imma.", "The crystal lies 22 meV per atom above another structure of this formula, one from the Materials Project in space group P2_1/c."]}, "run_times": {"this_property": ["r²SCAN single point (36 atoms, 32 k-points, spin-polarised, light settings): 19 s on 16 vCPUs (AMD EPYC).", "r²SCAN single point with exchange couplings (36 atoms, 36 k-points, spin-polarised): 22 min on 16 vCPUs (AMD EPYC).", "UppASD, classical Heisenberg Monte Carlo temperature scan with the model's ground state and spin waves (8 spins and 700 couplings per cell, supercells of some thousands of spins): 29 s on 16 vCPUs (AMD EPYC).", "Together these used 6.1 vCPU-hours."]}}